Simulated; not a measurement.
{"formula": "SrCaGa2N2", "space_group": "P4mm", "property": "optical response and colour of a metal", "method": {"name": "r²SCAN", "program": "dft", "known_error": "In our tests on 21 metals, its reflectance near 633 nm missed the measured one by 4 percentage points in the median, but by 19 to 28 in copper, TiN and AuAl₂, and in an earlier test by 38 in VN."}, "notes": ["The spectrum is that of independent particles, without local fields or spin–orbit coupling. The free electrons' damping isn't calculated, but taken as 0.1 eV. The transitions between bands are smeared by 0.1 eV, and their lifetimes, which would smooth peaks and dips, are left out.", "A reflectance is a flat surface's at normal incidence, and the colour is that of its mirror reflection in daylight. They and ε are means over polarisations. The film is free-standing and has that mean ε, and the sunlight is AM1.5G. The sphere is far smaller than the wavelength, and a value for a range is a mean over photon energy. The dip is the lowest clear local minimum from 390 to 750 nm, and its place is only rough.", "The lowest plasmon is taken as the first energy at which ε₁ rises through zero with an ε₂ under 2, or under 5 if that zero is sharp. The strongest peak of energy loss can lie far higher. Over 8 eV ε₁ often grazes zero, so the plasmon can be many eV wide, and another zero could have counted. Its energy hasn't been tested against measurement."], "structure": {"cell": {"a": 3.691, "c": 7.627}, "sites": [["Sr", "1a", 0, 0, 0], ["Ca", "1b", 0.5, 0.5, 0.3066], ["Ga", "1a", 0, 0, 0.5709], ["Ga", "1b", 0.5, 0.5, 0.7326], ["N", "1a", 0, 0, 0.3299], ["N", "1b", 0.5, 0.5, 0.9745]], "relaxed_in": "r²SCAN", "starting_structure": "a calculated one from the Open Quantum Materials Database"}, "values": {"unscreened_plasma_energy_of_free_electrons_eV": 3.67, "least_unscreened_plasma_energy_over_polarisations_eV": 1.94, "polarisation_of_plasmon_and_onset": "across c", "lowest_plasmon_eV": 12.44, "interband_onset_eV": 0.68, "reflectance_percent": {"450 nm": 20, "550 nm": 31, "633 nm": 43, "650 nm": 45}, "permittivity_at_633_nm": {"ε1": 1.6, "ε2": 6.0}, "dip_in_reflectance": {"wavelength_nm": 440, "reflectance_percent": 20}, "interband_ε2": {"0.5 eV": 0.07, "0.75 eV": 3.4, "1 eV": 17, "1.25 eV": 13, "1.5 eV": 6.3, "2 eV": 5.7, "3 eV": 4.4, "5 eV": 7.4}, "colour_CIELAB": {"L*": 64, "a*": 7, "b*": 18, "C*": 19}, "sunlight_absorbed_by_an_opaque_piece_percent": 57, "daylight_through_a_10_nm_film_percent": 59, "width_of_hyperbolic_range_eV": 0.26, "absorption_of_a_small_sphere_in_water_um2_per_um3": {"400 to 700 nm": 25, "700 to 1350 nm": 7.6}, "mean_interband_ε2_from_800_to_2500_nm": 9.1}, "ground_state": {"method": "r²SCAN", "program": "dft", "energy_above_hull_meV_per_atom": 50, "magnetic_order": "none"}, "notes_on_the_results": {"notes": ["The free electrons' plasma energy is 3.67 eV (4.3 across c and 1.9 along c). The plasmon is given for light polarised across c, where the crystal conducts best. That polarisation's ε₁ first rises through zero at 0.79 eV, but with an ε₂ of 12 that is too damped to count as a plasmon. The lowest zero that is sharp, or has little loss, is the plasmon at 12.44 eV. By axis, the lowest plasmons are: none under 8 eV (a zero at 0.79 eV is too damped) across c and 0.61 eV along c.", "Up to 8 eV, the mean ε₂ of the transitions between bands has local peaks of 18 at 1.1 eV and 7.5 at 5.1 eV. For light polarised across c, the ε₂ of the transitions between bands first reaches 1 at 0.68 eV. A clear window, in which it stays under 1 just above the plasmon, is looked for only where the plasmon lies under 5 eV.", "At 633 nm, by axis, ε is −2.7 + 4.7i across c and 10 + 8.5i along c. Depending on the polarisation, it reflects 47% across c and 35% along c, a contrast of 12 points.", "Between 0.5 and 5 eV, a small sphere of it in water absorbs with its most prominent peak at 2.08 eV, where its cross-section for each volume is 32 μm² per μm³ and ε is −1.8 + 4.3i for the polarisation that absorbs most. By 5 eV that cross-section has risen further, to 42. The sphere's plasmon needs ε₁ near −3.5 and a small ε₂.", "From 1.42 eV to 1.68 eV the crystal is hyperbolic: ε₁ is negative for one polarisation and positive for another, and in both larger in size than ε₂. The loss matters least at 1.56 eV, where ε is −8.5 + 8.0i across c and 12 + 2.2i along c. Its lower end is set by the negative ε₁, and just beyond it ε is −12 + 12i across c. Its upper end is set by the negative ε₁, and just beyond it ε is −6.2 + 6.2i across c."]}, "run_times": {"this_property": ["r²SCAN single point with independent-particle optics (6 atoms, 576 k-points, 42 empty bands): 6.0 min on 4 vCPUs (AMD EPYC)."]}}